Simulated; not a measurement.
{"formula": "Ca2CrTaO6", "space_group": "I4/m", "property": "electric field gradients and quadrupole couplings", "method": {"name": "r²SCAN+U (U = 1 eV on Cr)", "program": "dft", "known_error": "In our tests on 74 crystals, none a known magnet or with a U, 83 quadrupole couplings lay typically 10% from the measured ones, but small ones can be far off, and in four salts with nearly degenerate d orbitals Fe's Mössbauer splittings were mostly 1.6 to 3 times too large."}, "notes": ["The gradients are for atoms at rest. Vzz is the tensor's principal value of largest size. A coupling is the size of eQVzz/h, for the isotope's tabulated quadrupole moment Q (Stone, IAEA, INDC(NDS)-0833, 2021). A site's number counts its element's sites in the structure's order.", "Spin–orbit coupling is left out, which can move the gradients at and beside Ta. In our tests it moved some heavy elements' by next to nothing, and Bi's in Bi₂Se₃ by over half.", "The gradients are those of the magnetic state, whose order, uneven filling of the orbitals or slight distortion can give a site a gradient or an asymmetry that the structure's symmetry forbids. Where it makes a site's atoms differ, the largest is given. An NQR line leaves out the hyperfine field of that order, which would split it.", "The remaining notes are on the crystal's structure and ground state.", "In our tests on oxides, the gap in r²SCAN with a U missed measured ones by 0.5 eV on average, and was about as often too wide as too narrow.", "r²SCAN+U can choose the wrong magnetic order, or give one to a crystal that really has none."], "caution": "The crystal's structure or ground state is in some doubt; see the notes after the results.", "values": {"sites": {"Ca": {"Vzz_1e21_V_per_m2": -3.76, "asymmetry": 0.0, "isotope": "43Ca", "quadrupole_coupling_size_MHz": 3.71, "highest_NQR_line_MHz": 0.794}, "Cr": {"Vzz_1e21_V_per_m2": -0.22, "asymmetry": 0.0, "isotope": "53Cr", "quadrupole_coupling_size_MHz": 0.789, "highest_NQR_line_MHz": 0.394}, "Ta": {"Vzz_1e21_V_per_m2": 0.71, "asymmetry": 0.0, "isotope": "181Ta", "quadrupole_coupling_size_MHz": 54.7, "highest_NQR_line_MHz": 11.7}, "O1": {"Vzz_1e21_V_per_m2": 1.98, "asymmetry": 0.0, "Vzz_axis": "along c (along its bonds to Cr and Ta)", "isotope": "17O", "quadrupole_coupling_size_MHz": 1.23, "highest_NQR_line_MHz": 0.368}, "O2": {"Vzz_1e21_V_per_m2": 3.08, "asymmetry": 0.48, "Vzz_axis": "at right angles to c (towards a neighbouring Cr)", "isotope": "17O", "quadrupole_coupling_size_MHz": 1.91, "highest_NQR_line_MHz": 0.55}}}, "structure": {"cell": {"a": 5.425, "c": 7.851}, "sites": [["Ca", "4d", 0, 0.5, 0.25], ["Cr", "2a", 0, 0, 0], ["Ta", "2b", 0, 0, 0.5], ["O", "4e", 0, 0, 0.2496], ["O", "8h", 0.1885, 0.3118, 0]], "relaxed_in": "r²SCAN+U (U = 1 eV on Cr)", "starting_structure": "a calculated one from the Open Quantum Materials Database"}, "ground_state": {"method": "r²SCAN+U", "program": "dft", "energy_above_hull_meV_per_atom": 27, "magnetic_order": "antiferromagnetic"}, "notes_on_the_results": {"notes": ["By Löwdin's projections, O1's p orbital along the axis of Vzz holds 1.63 electrons, and the two across it 1.70 each on average; O2's p orbital along the axis of Vzz holds 1.62 electrons, and the two across it 1.70 each on average. These counts move charge from anions to cations, so they compare only between sites with like neighbours, and to about 0.03 electron. In our tests an imbalance of under 0.2 electron followed the gradient poorly.", "The remaining notes are on the crystal's structure and ground state.", "The crystal lies 27 meV per atom above another structure of this formula, one from the Materials Project in space group P2_1/c."]}, "run_times": {"this_property": ["r²SCAN+U single point with electric field gradients (20 atoms, 200 k-points, spin-polarised): 10 s on 16 vCPUs (AMD EPYC).", "r²SCAN+U single point (20 atoms, 200 k-points, spin-polarised): 14 s on 16 vCPUs (AMD EPYC).", "Together these used 6.4 vCPU-minutes."]}}